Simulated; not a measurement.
{"material": "amorphous Er₀.₅Sc₀.₅O₀.₉₁N₀.₃₉ on GaAs", "family": "amorphous insulators on silicon, germanium and other cubic channels", "design": {"channel": "GaAs", "host": "Sc", "guest": "Er", "share": 0.5, "nitrogen": 0.3}, "what": "band alignment of amorphous Er₀.₅Sc₀.₅O₀.₉₁N₀.₃₉ and GaAs(001), as the mean of 10 stacks", "method": "A stack is periodic, with two abrupt interfaces on GaAs(001), and has no native oxide, interlayer, hydrogen or fixed charge. Both of the channel's faces end in Ga. The insulator has just enough extra anions to take the electrons of the faces' cut bonds. The insulator was melted and quenched between the faces by the learned potential PET-MAD, with every mass set to 25 u, under restraints that keep the channel whole, its back bonds free of anions, the anions apart and the film unpolarised. Then r²SCAN relaxed it for up to about eight steps at one k-point, with the channel's inner planes held, and lined up the two sides by the potentials at their atoms. The insulator's edges are medians over 6 cells of the glass alone, which PET-MAD quenched and r²SCAN relaxed. They are from PBE0 with 1/ε∞ of exact exchange, in one snapshot of PET-MAD's zero-point and 300 K vibrations. The channel's edges are HSE06's at r²SCAN's lattice, with the valence edge raised as spin–orbit coupling raises r²SCAN's. The code is our DFT code, but for the channel's lattice and spin–orbit shift and the glass's ε∞, which are VASP's. The optical permittivity is from r²SCAN in VASP.", "check_against_measurements": {"summary": "This method failed its check, against internal photoemission from one group on 12 channels and photoemission from seven groups on silicon. Between channels, a change in the insulator's conduction edge over the channel's valence edge was 0.68 eV off (root mean square), where 0.5 was allowed and predicting no change gives 0.70. A change of insulator was 0.69 eV off for electrons, against 0.64, and 0.87 for holes, against 0.92. Without silica, both were about twice as far off as predicting no change. Against internal photoemission, the conduction edges of insulators other than silica lay 0.5 eV too low on silicon, on average, and 0.5 eV too high on germanium. Barriers for holes were 0.7 eV too high on average, and Al₂O₃'s and HfO₂'s on silicon 0.9 to 2.3 eV too high. Nine of the alloy channels weren't compared, SiGe among them. The channel's gap, which the barrier for electrons subtracts, is unchecked, as are the density, the permittivity and the bonds.", "properties": {}}, "known_limit": "Where our DFT code holds a lanthanide's 4f shell in the core, it uses pslibrary's PAW files with an added f projector. That projector was set by agreement with VASP, so a repeat in VASP isn't wholly independent.", "caveats": ["The potential feels no long-range field, and it sets where the ions near the interface end up, and so the interface's dipole. Melting eight pairs again in r²SCAN moved their mean barriers by up to 0.7 eV, and the standard errors leave that out.", "A stack has a gap if r²SCAN gives it over 0.3 eV at its one k-point. The others are averaged in, and the mean is unsound if they are the majority.", "The learned potential treated Er as Y. DFT has Er with its 4f shell in the core, so the edges leave out any 4f levels.", "By our own rule, a cell is partly crystallised if its cations' strongest Bragg peak is over half a perfect crystal's. Glassy ones have 0.15 to 0.4 of it, and some lie between.", "The hybrid's gaps of these glasses can miss those of real films by about 2 eV either way. Silica's is 9.9 eV against a measured 8.9 (Afanas'ev and Stesmans, 2000)."], "percent_of_stacks_with_a_gap": 80.0, "channel_gap_ev": 1.231, "values": {"electron_barrier_ev": 1.32, "hole_barrier_ev": 1.184, "insulator_gap_ev": 3.735, "density_g_cm3": 6.515, "optical_permittivity": 4.816}, "standard_errors_of_sampling": {"electron_barrier_ev": 0.102, "hole_barrier_ev": 0.083, "insulator_gap_ev": 0.073, "density_g_cm3": 0.064, "optical_permittivity": 0.031}, "standard_deviation_between_stacks_ev": 0.249, "with_the_glass_edges_from": {"r2scan": {"electron_barrier_ev": 0.929, "hole_barrier_ev": 0.619}, "hse06": {"electron_barrier_ev": 1.219, "hole_barrier_ev": 1.082}, "dielectric_dependent_pbe0_at_rest": {"electron_barrier_ev": 1.443, "hole_barrier_ev": 1.273}}, "partly_crystallised_but_counted_with_the_rest": {"stacks": "1 of 10", "cells_of_the_glass": "0 of 6"}, "definitions": "The barrier for holes is the channel's valence edge less the insulator's, and that for electrons is the insulator's conduction edge less the channel's. By our own rule, the glass's valence edge passes over one filled level for every 20 anions, which in oxides usually puts it 0.2 to 0.7 eV under the highest, and with nitrogen can put it further. Its conduction edge passes over up to as many empty levels that are spread over fewer than ten atoms.", "run_times": ["r²SCAN and HSE06 on the channel's crystal in our DFT code (8 atoms): 46 s on 16 vCPUs (Intel Xeon).", "melt, quench and vibrations of the glass with PET-MAD, 6 runs (106 atoms): 970 to 2,035 s each on 4 vCPUs (Intel Xeon).", "r²SCAN relaxation of the glass in our DFT code, 6 runs (106 atoms): 357 to 1,225 s each on 16 vCPUs (AMD EPYC, Intel Xeon).", "levels of the glass in our DFT code, once with HSE06 and twice with dielectric-dependent PBE0, 6 runs (106 atoms): 338 to 876 s each on 16 vCPUs (AMD EPYC, Intel Xeon).", "melt and quench of the insulator on the channel with PET-MAD, 10 runs (232 atoms): 722 to 2,014 s each on 16 vCPUs (AMD EPYC, Intel Xeon).", "r²SCAN relaxation of the stack in our DFT code, 10 runs (232 atoms): 380 to 943 s each on 16 vCPUs (AMD EPYC, Intel Xeon)."]}